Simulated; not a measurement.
{"step": "RuO2* → RuO* + O*", "covered_by": "Si*, 16 in the cell, or 15.7 a nm²", "face": "Ru(0001)", "about": "Part of a network of reactions for the thermal atomic layer deposition of Ru on itself. The slab was cut from the crystal at rev-vdW-DF2's lattice (a = 2.711, c = 4.276 Å), and is 6.4 Å thick, with its lowest 50% of atoms held. In rev-vdW-DF2's tests of this slab with Cl, CO and an adatom, a finer k-mesh than the energies' moved an energy of adsorption by up to 0.01 eV (0.5%), a wider cell (where the site was the same) by 0.01 eV (0.6%), and more held layers by 0.07 eV (3.3%), where the percentages are of those energies' mean size.", "method": "Plane-wave PAW DFT in our DFT code. rev-vdW-DF2 made the structures and vibrations, from starts that learned potentials proposed, and r²SCAN+rVV10, optB88-vdW and RPBE are single points on those structures. optB88-vdW is close kin to rev-vdW-DF2, so their agreement shows little. RPBE has no dispersion, so it binds large fragments too weakly, to the slab and to each other. A star marks what is adsorbed. Energies are electronic, with no zero-point energy unless they say so. PET-MAD ran with D3 dispersion. The slab is Ru64, with its lowest 32 atoms held, in a cell of 1.02 nm² by 22.5 Å, with a dipole correction. Its k-mesh is 2×2 shifted for structures and 3×3 shifted for energies, which are extrapolated from a Gaussian smearing of 0.2 eV. Each energy had a search for lower electronic states. rev-vdW-DF2's also tested for a magnet, and the other methods have spin only where it found one. In a bond or a structure the slab's atoms are marked (s) and the layer's (l), and z is from the slab's highest atom under the layer alone. Atoms count as bonded within 1.22 times the sum of their covalent radii plus 0.1 Å, and hollows of different stacking aren't told apart. Wavenumbers are with the slab held still, so by the reduced mass the stretch of a bond to one of its atoms is too low, by up to about half where that atom is much the lighter. The layer is held still too, so the stretch of a heavy atom's bond to one of its light atoms can be several times too low. The layer serves as the surface. Its atoms stay near their places in the lowest arrangement found in which all touch the slab, and none of the slab's moves by over about 1.8 Å. Each energy is taken against that layer alone. Whatever the equation names is added to the whole layer. Whether such a layer would form, or last at a process's temperature, isn't tested here. Each reactant and product is at its lowest found, in a cell of its own with the whole layer.", "the_layer_alone_in_rev-vdW-DF2": {"copies_by_their_bonds": {"Si to 3 Ru": 16}, "contacts_of_bonding_length_between_copies": {"Si–Si": 48}}, "search": "The learned potential PET-MAD began 18 scans and 40 guesses with the bonds half made, and refined the lowest. DFT tried 2 of its lowest paths, and a lower one may exist. Moves between sites are taken to be faster than the step.", "known_errors": ["Against 15 barriers of small molecules on Ru, Rh, Ir and NiAl, derived from measurements (three are those of functionals that match molecular beams, one of them RPBE), the mean absolute error was 0.41 eV (46% of the mean size) in rev-vdW-DF2, 0.50 (55%) in r²SCAN+rVV10, 0.35 (39%) in optB88-vdW and 0.16 (18%) in RPBE. On average rev-vdW-DF2 put the 7 from the gas 0.56 eV (77%) too low, the 5 splittings on the surface 0.29 eV (31%) too low and the 3 recombinations 0.28 eV (22%) too high. In rev-vdW-DF2, 29 differences between them of over 0.2 eV (0.87 on average) were 58% off, and 86% had the right sign. So rev-vdW-DF2 missed our pass mark (0.2 eV and 25%, with differences under 50% off and 85% right in sign). RPBE met it. Trends between faces are barely tested. No measured case had a halogen, a precursor or a large ligand, or was on Mo or a silicide.", "In all 26 whole reactions that were checked against tabulated enthalpies (of metal halides, carbonyls and RuO₄), all four methods put the way from the gaseous precursor to the film too far uphill, by a mean 1.6 to 1.9 eV a molecule (47% to 57% of the mean size). Their spread doesn't show this error, and how it's shared among the steps is unknown.", "That check is of clean faces. Among spectators only two values were checked, water's binding among O on Ru and CO's barrier to burning among O on Rh (with 0.44 of a layer, against the measured 0.5), and the mean absolute error was 0.18 eV (20% of the mean size) in rev-vdW-DF2, 0.33 (37%) in r²SCAN+rVV10, 0.18 (21%) in optB88-vdW and 0.27 (30%) in RPBE. These are too few for a pass.", "A lower arrangement may exist. A fragment that is no step's reactant has seldom had such a start.", "Of 161 random states and tops on covered faces, a search twice as long from another seed found one lower by over 0.1 eV for 29 (18%), by 1.12 eV at most, and only a higher one for 25. It found one for 1 of the 2 that had none.", "In 14 random cases with no spin in the narrower cells, VASP's r²SCAN+rVV10 gave the saddles' heights over their two ends within 0.008 eV of this program's on average (1.0% of their mean size), and 0.04 eV at worst."], "outcome": "In DFT a rough band between a minimum of the reactants and one of the products showed no saddle above both, so the top is the highest minimum on it.", "top_above_the_reactants_eV": {"covered": {"rev-vdW-DF2": 0.09, "r²SCAN+rVV10": -0.02, "optB88-vdW": 0.11, "RPBE": 0.14, "range": "0.16 eV, of values near zero (0.13 eV without RPBE)"}, "clean": {"rev-vdW-DF2": 0.2, "r²SCAN+rVV10": 0.19, "optB88-vdW": 0.2, "RPBE": 0.21}}, "top_above_the_free_molecule_eV": {"covered": {"rev-vdW-DF2": -6.26, "r²SCAN+rVV10": -7.4, "optB88-vdW": -6.24, "RPBE": -4.94, "range": "2.46 eV, 40% of their mean size (1.16 eV without RPBE)", "signs": "agree"}, "clean": {"rev-vdW-DF2": -4.83, "r²SCAN+rVV10": -5.32, "optB88-vdW": -4.76, "RPBE": -3.33}}, "top_above_the_products_eV": {"covered": {"rev-vdW-DF2": 0.47, "r²SCAN+rVV10": 0.55, "optB88-vdW": 0.52, "RPBE": 0.49, "range": "0.08 eV, 16% of their mean size (0.08 eV without RPBE)"}, "clean": {"rev-vdW-DF2": 0.62, "r²SCAN+rVV10": 0.6, "optB88-vdW": 0.61, "RPBE": 0.92}}, "reaction_energy_eV": {"covered": {"rev-vdW-DF2": -0.38, "r²SCAN+rVV10": -0.57, "optB88-vdW": -0.42, "RPBE": -0.35, "range": "0.22 eV, 51% of their mean size (0.19 eV without RPBE)", "signs": "agree"}, "clean": {"rev-vdW-DF2": -0.41, "r²SCAN+rVV10": -0.41, "optB88-vdW": -0.41, "RPBE": -0.72}}, "rise_of_the_top_from_the_clean_face_eV": {"rev-vdW-DF2": -1.43, "r²SCAN+rVV10": -2.08, "optB88-vdW": -1.48, "RPBE": -1.61, "range": "0.65 eV, 39% of their mean size (0.65 eV without RPBE)", "signs": "agree"}, "rates": {"about": "By transition-state theory, at kT/h over the highest in free energy of the top and the two sides, with no tunnelling, diffusion or count of equivalent paths. Where two fragments meet, a constant is per site, and is to be multiplied by both coverages. The adsorbate's atoms vibrate harmonically on a rigid slab, with imaginary modes and those under 50 cm⁻¹ raised to that, which understates the entropy of what is loosely bound. They leave out the layer's own vibrations and the entropy of its arrangements.", "°C": [200, 300, 400], "forward": {"rev-vdW-DF2_zero_point_change_to_the_top_eV": -0.02, "rev-vdW-DF2_prefactor_over_the_top_at_300_°C_per_s": "2.9e+13", "log10_rate_constant_per_s": {"rev-vdW-DF2": [12.7, 12.9, 13.1], "r²SCAN+rVV10": [13.0, 13.1, 13.1], "optB88-vdW": [12.5, 12.7, 12.9], "RPBE": [12.1, 12.5, 12.7], "range": [0.9, 0.6, 0.4], "range_without_RPBE": [0.5, 0.4, 0.2]}}, "backward": {"rev-vdW-DF2_zero_point_change_to_the_top_eV": -0.02, "rev-vdW-DF2_prefactor_over_the_top_at_300_°C_per_s": "4.4e+13", "log10_rate_constant_per_s": {"rev-vdW-DF2": [8.7, 9.7, 10.3], "r²SCAN+rVV10": [7.0, 8.2, 9.0], "optB88-vdW": [8.2, 9.2, 10.0], "RPBE": [8.5, 9.5, 10.2], "range": [1.7, 1.5, 1.3], "range_without_RPBE": [1.7, 1.5, 1.3]}}, "from_the_gas": {"about": "Of an ideal gas that is trapped at every collision, and then either leaves or takes this step, on 15 sites a nm².", "collisions_per_site_and_s_at_10_Pa": [7000.0, 6400.0, 5900.0], "log10_chance_per_collision": {"rev-vdW-DF2": [0.0, 0.0, 0.0], "r²SCAN+rVV10": [0.0, 0.0, 0.0], "optB88-vdW": [0.0, 0.0, 0.0], "RPBE": [0.0, 0.0, 0.0], "range": [0.0, 0.0, 0.0], "range_without_RPBE": [0.0, 0.0, 0.0]}}}, "in_rev-vdW-DF2": {"apart": {"RuO2*": "Ru to 4 Si; O to 1 Si (×2)", "RuO*": "Ru to 4 Si; O to 1 Si", "O*": "O to 2 Si"}, "along_the_path": {"before": {"eV_against_the_top_on_the_structures_mesh": 0.0, "parting_Ru1–O2_Å": 2.23, "bonded": "Ru to 3 Si; O to 1 Si (×2)"}, "top": {"eV_against_the_top_on_the_structures_mesh": 0.0, "parting_Ru1–O2_Å": 2.23, "bonded": "Ru to 3 Si; O to 1 Si (×2)"}, "after": {"eV_against_the_top_on_the_structures_mesh": -0.66, "parting_Ru1–O2_Å": 3.17, "bonded": "Ru to 4 Si; O to 2 Si; O to 1 Si"}}, "at_the_top": {"bonds_to_the_slab_Å": {"Ru1–Si(l)": [2.23, 2.31, 2.31], "O2–Si(l)": [1.62], "O3–Si(l)": [1.62]}, "own_bonds_Å": {"Ru1–O2": 2.23, "Ru1–O3": 2.23}, "bader_charge_e": -3.01, "bader_charges_e": {"Ru1": -0.33, "O2": -1.34, "O3": -1.34}, "work_function_eV": {"the_layer_alone": 5.33, "with_it": 5.34}, "wavenumbers_cm-1": "71 133 183 184 211 276 311 696 699", "structure_Å": "Ru1 0.00 0.00 3.17; O2 -2.03 -0.89 3.38; O3 2.03 -0.91 3.38; Si(l) 1.40 1.36 1.93; Si(l) -1.39 1.36 1.93; Si(l) -0.01 -1.82 1.90; Si(l) -2.64 -1.12 1.89; Si(l) 2.62 -1.12 1.89"}}, "doubts": ["Some of these results are doubtful; see the notes after them."], "notes_on_the_results": {"doubts": ["The layer itself may not last. In rev-vdW-DF2 a structure of it in which a copy rose out of contact with the slab lay 0.62 eV lower, and was set aside.", "Another path has a saddle in rev-vdW-DF2, at +0.12 eV from this top."]}, "run_times": ["a search for a fragment's layers with the learned potential PET-MAD (86 atoms): 1,168 s on 16 vCPUs (AMD EPYC).", "anneals by molecular dynamics, and relaxations with a learned potential, and not DFT (80 atoms): 99 s on one shared H100.", "relaxations with a learned potential, and not DFT (80 atoms): 1 s on one shared H100.", "rev-vdW-DF2 relaxation of a slab in our DFT code, 5 runs (80 atoms): 40 to 70 s each on 16 vCPUs (AMD EPYC).", "rev-vdW-DF2 single point on a slab in our DFT code, with a search for lower electronic states, 3 runs (80 to 83 atoms): 19 to 1,056 s each on 16 vCPUs (AMD EPYC, Intel Xeon).", "a search for a fragment's poses with the learned potential PET-MAD (83 atoms): 794 s on 16 vCPUs (Intel Xeon).", "a search for a step's saddles with the learned potential PET-MAD (83 atoms): 874 s on 16 vCPUs (AMD EPYC).", "rev-vdW-DF2 search for a saddle and its ends in our DFT code, with the learned potential PET-MAD choosing the steps (83 atoms): 2,182 s on 16 vCPUs (AMD EPYC).", "r²SCAN+rVV10 single point on a slab in our DFT code, with a search for lower electronic states, 2 runs (80 to 83 atoms): 103 to 137 s each on 16 vCPUs (AMD EPYC).", "optB88-vdW single point on a slab in our DFT code, with a search for lower electronic states, 2 runs (80 to 83 atoms): 30 to 97 s each on 16 vCPUs (AMD EPYC, Intel Xeon).", "RPBE single point on a slab in our DFT code, with a search for lower electronic states, 2 runs (80 to 83 atoms): 25 to 35 s each on 16 vCPUs (AMD EPYC).", "rev-vdW-DF2 force constants of an adsorbate by finite differences in our DFT code (83 atoms): 309 s on 16 vCPUs (AMD EPYC)."]}